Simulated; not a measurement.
{"property": "binding energies and charge levels of a defect pair", "host": "diamond", "formula": "C", "space_group": "Fd-3m", "defect": "As on a site of C next to an interstitial H", "symbol": "As_C–H_i", "method": "The defects' values and the gaps are calculated by DFT, and not measured. The main ones are the hybrid HSE06's, with r²SCAN's beside them where those were obtained. The program is the DFT code, a plane-wave PAW code, at 420 eV, with one mean-value k-point in each supercell. In every functional the cell is held at r²SCAN's lattice, and the host's sites and the distances between them are r²SCAN's. At each charge r²SCAN relaxed many starts in the small cell (sites, bonds made or broken, spins and random moves), and the best of those in the main cell. HSE06 then relaxed the best few at the charges that might be stable, with further starts where a carrier might settle on one atom. In the main cell the lowest states' energies add r²SCAN's change from that k-point to a 2×2×2 mesh. Charged cells have Kumagai and Oba's correction (Phys. Rev. B 89, 195205), by our own code, with the static permittivity. Band edges are the perfect crystal's in the same functional, a hybrid's from a coarse mesh plus r²SCAN's change to a fine one, and they aren't shifted to the measured gap. As a check of the size, r²SCAN's lowest structures were relaxed again in the large cell. There is no spin–orbit coupling, dispersion term or vibrational energy. Each run's spin is collinear and fixed. Open shells with no net spin were tried only on dangling bonds in a covalent crystal, or where some moments had turned over by themselves. Holes on separate anions were mostly tried only with parallel spins, so their net spin is undecided.", "known_error": "Against 60 measured levels of pairs, most of them in Si and none a deep one in an oxide, this method's HSE06 missed by 0.09 eV on average and by at most 0.42, so close levels or spins may be in the wrong order, and 14 of the 60 came out metastable or at or beyond a band's edge. Against 18 measured binding energies HSE06 missed by 0.21 eV on average and by at most 0.74, nearly always binding too strongly. Other functionals' values weren't checked against measurements. Levels in wide-gap oxides and nitrides are probably less sure, since they move with the share of exact exchange. The large cell moved about 95% of r²SCAN's levels and bindings by 0.09 eV or less, though it tends to move a layered host's further. Searching 61 defects again, with three times the random moves, found a lower state in HSE06 for 5 of them, by 0.2 to 0.5 eV, and at 7 of 183 stable charges.", "definitions": "The two parts are nearest neighbours of their kinds of site, and an interstitial lies beside its partner or on an atom beside it. A binding energy is the separate parts' energy less the pair's, so it's positive where they attract. At a fixed charge the parts share it in the cheapest way that their counted states allow, which may leave a hole (h⁺) or an electron (e⁻) to the crystal. At a given Fermi level each has its own stable charge, and electrons come and go at that level. A neutral defect is the lowest of its neutral state and its charged ones with their carriers given to the crystal, at the band's edge or self-trapped. Each charge has the lowest sites, shape and spin that were found for it, so a level may join states on unlike sites. Levels are thermodynamic. Stable charges, structures and unlabelled values are HSE06's. A level at or just beyond an edge is of a localised state, and may lie inside the real gap, above all where HSE06's is too narrow. Another functional's values are for the same charges, from its own valence band, and may lie outside its own gap. They're left out where no such state was obtained in it, or its lowest isn't counted. A state isn't counted if a carrier has over 30% of its weight spread on the far half of the atoms, so shallow, hydrogen-like levels are missing, and such a donor or acceptor shows as charged across the gap. Nor is one in which the host breaks down at an extreme charge, by joining its anions with more holes than the parts bring or by further atoms leaving their sites, though most that have a milder charge's shape do count, as do most pairs with v_O at +2. Such states weren't searched in full. A state's energy is its cell's less the perfect cell's, with its electrons exchanged at the valence band's top and no reservoir for its atoms. Its nearest atoms are in Å from its middle. An atom's moment is the spin in its share of the cell, which can be a neighbour's dangling bond's. A small v is a vacancy.", "notes_with_values_in_HSE06_unless_they_name_another_method": ["Some of these results are doubtful; see the notes after them."], "band_gap_eV": {"HSE06": 5.3, "r2SCAN": 4.36}, "binding_energies": {"at_fixed_charge": [{"reaction": "As_C(+1) + H_i(+1) → As_C–H_i(+2)", "binding_eV": {"HSE06": -1.16, "r2SCAN": -1.19, "r2SCAN_in_the_large_cell": -1.18}}, {"reaction": "As_C(+1) + H_i(0) → As_C–H_i(+1)", "binding_eV": {"HSE06": -0.31, "r2SCAN": -0.31, "r2SCAN_in_the_large_cell": -0.28}}, {"reaction": "As_C(+1) + H_i(-1) → As_C–H_i(0)", "binding_eV": {"HSE06": 1.12, "r2SCAN": 0.96, "r2SCAN_in_the_large_cell": 0.95}}], "by_fermi_level_in_HSE06": [{"fermi_level": "the valence band's top", "reaction": "As_C(+1) + H_i(+1) → As_C–H_i(+2)", "binding_eV": {"HSE06": -1.16}}, {"fermi_level": "mid-gap", "reaction": "As_C(+1) + H_i(0) + e⁻ → As_C–H_i(0)", "binding_eV": {"HSE06": -0.15}}, {"fermi_level": "the conduction band's bottom", "reaction": "As_C(0) + H_i(-1) → As_C–H_i(0) + e⁻", "binding_eV": {"HSE06": 0.91}}], "between_neutral_defects_in_HSE06": {"binding_eV": {"HSE06": 2.29}, "with_their_carriers_in_the_crystal": []}}, "stable_charges_in_HSE06": [2, 1, 0], "charge_transition_levels": [{"transition": "(+2/+1)", "above_valence_band_eV": {"HSE06": 0.69, "r2SCAN": 0.09, "r2SCAN_in_the_large_cell": 0.05}, "below_conduction_band_in_HSE06_eV": 4.62}, {"transition": "(+1/0)", "above_valence_band_eV": {"HSE06": 2.49, "r2SCAN": 2.09, "r2SCAN_in_the_large_cell": 2.11}, "below_conduction_band_in_HSE06_eV": 2.81}], "parts_alone": {"As_C": {"stable_charges_in_HSE06": [1, 0], "charge_transition_levels": [{"transition": "(+1/0)", "above_valence_band_eV": {"HSE06": 5.09, "r2SCAN": 4.33, "r2SCAN_in_the_large_cell": 4.23}, "below_conduction_band_in_HSE06_eV": 0.21}]}, "H_i": {"stable_charges_in_HSE06": [1, 0, -1], "charge_transition_levels": [{"transition": "(+1/0)", "above_valence_band_eV": {"HSE06": 1.54, "r2SCAN": 0.97, "r2SCAN_in_the_large_cell": 0.95}, "below_conduction_band_in_HSE06_eV": 3.77}, {"transition": "(0/-1)", "above_valence_band_eV": {"HSE06": 3.93, "r2SCAN": 3.36, "r2SCAN_in_the_large_cell": 3.34}, "below_conduction_band_in_HSE06_eV": 1.38}]}}, "states": [{"method": "HSE06, with r²SCAN's change to the finer mesh in its energy", "charge": 2, "stable_for_fermi_levels_eV": [0.0, 0.69], "net_spin_μB": 0, "structure": "One As lies on a 4-fold site of C, with 4 C at 1.76 to 1.77 Å. One H lies between the sites, with 2 C at 1.15 to 1.23 Å. Those two atoms are 2.73 Å apart.", "energy_eV": {"HSE06": -4611.913}, "of_which_Kumagai_Oba_correction_eV": 1.608, "nearest_atoms": ["As 0.97 -0.55 0.78", "H -0.97 0.55 -0.78", "C 0.02 0.57 -0.19", "C -0.91 -0.63 -1.12", "C -1.78 0.36 -1.99", "C -0.08 -1.55 1.78", "C 1.98 -1.54 -0.27", "C 1.97 0.50 1.78", "C -0.86 1.34 0.80", "C -2.63 1.26 -1.03", "C -1.74 2.19 -0.12", "C 0.98 1.33 -1.06"]}, {"method": "HSE06, with r²SCAN's change to the finer mesh in its energy", "charge": 1, "stable_for_fermi_levels_eV": [0.69, 2.49], "net_spin_μB": 1, "structure": "One As lies on a 4-fold site of C, with 4 C at 1.74 to 1.77 Å and 1 H at 2.16 Å. One H lies between the sites, with 2 C at 1.09 to 1.18 Å. Those two atoms are 2.16 Å apart. Of the host's other atoms, these have drawn apart: C–C from 1.54 to 2.26 Å. Its largest moments, in μB, are 0.42 on C, 0.25 on C and 0.12 on H.", "energy_eV": {"HSE06": -4611.224}, "of_which_Kumagai_Oba_correction_eV": 0.492, "nearest_atoms": ["As 0.73 -0.31 0.73", "H -0.73 0.31 -0.73", "C -0.11 0.96 -0.11", "C -1.28 -0.57 -1.29", "C 1.76 0.70 1.75", "C -0.31 -1.34 1.72", "C 1.72 -1.34 -0.31", "C -2.01 0.52 -2.01", "C -1.08 1.58 0.77", "C 0.77 1.58 -1.08", "C -2.01 -1.28 -0.20", "C -0.19 -1.28 -2.01"], "next_state_found": {"method": "HSE06", "higher_by_eV": {"HSE06": 0.47}, "net_spin_μB": 1, "structure": "One As lies on a 4-fold site of C, with 1 H at 1.62 Å and 4 C at 1.78 Å. One H lies between the sites, with 6 C at 1.59 to 1.77 Å and 1 As at 1.62 Å. Those two atoms are 1.62 Å apart. Its largest moments, in μB, are 0.45 on H."}}, {"method": "HSE06, with r²SCAN's change to the finer mesh in its energy", "charge": 0, "stable_for_fermi_levels_eV": [2.49, 5.3], "net_spin_μB": 0, "structure": "One As lies on a 4-fold site of C, with 1 H at 1.43 Å and 4 C at 1.79 to 1.84 Å. One H lies between the sites, with 1 As at 1.43 Å and 6 C at 1.62 to 1.81 Å. Those two atoms are 1.43 Å apart.", "energy_eV": {"HSE06": -4608.732}, "of_which_Kumagai_Oba_correction_eV": 0, "nearest_atoms": ["As -0.41 0.41 -0.41", "H 0.41 -0.41 0.41", "C 1.35 0.52 1.35", "C -0.52 -1.35 1.35", "C 1.35 -1.35 -0.53", "C 0.55 1.57 0.55", "C 0.55 -0.55 -1.58", "C -1.57 -0.55 0.55", "C 0.40 -0.40 2.22", "C 2.22 -0.40 0.40", "C 0.40 -2.22 0.40", "C -1.47 1.47 -1.48"], "next_state_found": {"method": "HSE06, with r²SCAN's change to the finer mesh in its energy", "higher_by_eV": {"HSE06": 0.25}, "net_spin_μB": 0, "structure": "One As lies on a 4-fold site of C, with 4 C at 1.70 to 1.77 Å and 1 H at 2.07 Å. One H lies between the sites, with 2 C at 1.10 to 1.23 Å. Those two atoms are 2.07 Å apart. Of the host's other atoms, these have drawn apart: C–C from 1.54 to 2.34 Å."}}, {"method": "HSE06, with r²SCAN's change to the finer mesh in its energy", "charge": -1, "stable_for_fermi_levels_eV": null, "net_spin_μB": 1, "structure": "One As lies on a 4-fold site of C, with 4 C at 1.72 to 1.82 Å and 1 H at 2.03 Å. One H lies between the sites, with 2 C at 1.15 to 1.20 Å. Those two atoms are 2.03 Å apart. Of the host's other atoms, these have drawn apart: C–C from 1.54 to 2.34 Å. Its largest moments, in μB, are 0.16 on As.", "energy_eV": {"HSE06": -4602.818}, "of_which_Kumagai_Oba_correction_eV": 0.094}, {"method": "HSE06, with r²SCAN's change to the finer mesh in its energy", "charge": -2, "stable_for_fermi_levels_eV": null, "net_spin_μB": 0, "structure": "One As lies on a 4-fold site of C, with 4 C at 1.75 to 1.87 Å and 1 H at 2.00 Å. One H lies between the sites, with 2 C at 1.16 to 1.20 Å. Those two atoms are 2.00 Å apart. Of the host's other atoms, these have drawn apart: C–C from 1.54 to 2.35 Å.", "energy_eV": {"HSE06": -4596.556}, "of_which_Kumagai_Oba_correction_eV": 0.73}], "search": {"charges_tried": [-2, -1, 0, 1, 2, 3, 4], "r2SCAN_relaxations_in_the_small_cell": 326, "r2SCAN_relaxations_in_the_main_cell": 25, "HSE06_relaxations": 10}, "host_crystal": {"lattice": "relaxed in r²SCAN", "primitive_cell_Å": ["0.0000 1.7800 -1.7800", "-1.7800 -1.7800 0.0000", "0.0000 1.7800 1.7800"], "atoms_Å": ["C -1.3350 0.4450 -1.3350", "C -0.4450 1.3350 1.3350"], "static_permittivity_in_r2SCAN_xx_yy_zz": [5.8, 5.8, 5.8], "supercells": {"small": {"atoms": 96, "nearest_image_Å": 8.7}, "main": {"atoms": 216, "nearest_image_Å": 10.7, "matrix": [[-3, 0, 3], [-3, 0, -3], [-3, -6, -3]], "k_point": [0.23, -0.23, -0.25]}, "large": {"atoms": 512, "nearest_image_Å": 14.2}}}, "notes_on_the_results": {"notes_with_values_in_HSE06_unless_they_name_another_method": ["As_C–H_i(+2) was, in r²SCAN, 0.57 eV lower with its parts further apart, which isn't counted."]}, "run_times": ["search of many r²SCAN relaxations, four at a time, in the small cell, 11 runs (96 to 97 atoms): 257 to 810 s each on 16 vCPUs (AMD EPYC, Intel Xeon).", "r²SCAN relaxation, in the main cell, 26 runs: 29 to 116 s each on 8 vCPUs (AMD EPYC).", "HSE06 band edges, in the primitive cell (2 atoms): 8 s on 32 vCPUs (AMD EPYC).", "r²SCAN band edges, in the primitive cell, 2 runs (2 atoms): 6 to 27 s each on 32 vCPUs (AMD EPYC).", "HSE06 relaxation, in the main cell, 11 runs: 4 to 12 s each on one H100.", "r²SCAN single point, in the main cell on 2×2×2 k-points, 15 runs: 36 to 184 s each on 16 vCPUs (AMD EPYC, Intel Xeon).", "r²SCAN single point, in the main cell, 6 runs: 25 to 64 s each on 8 vCPUs (AMD EPYC, Intel Xeon).", "r²SCAN relaxation, in the large cell: 44 s on 32 vCPUs (AMD EPYC).", "r²SCAN relaxation, in the large cell, 3 runs: 6 to 8 s each on one H100."]}